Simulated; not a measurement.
{"material": "amorphous Nd₀.₈Ti₀.₂O₁.₆ on Si", "family": "amorphous insulators on silicon, germanium and other cubic channels", "design": {"channel": "Si", "host": "Nd", "guest": "Ti", "share": 0.2, "nitrogen": 0}, "what": "one periodic stack of amorphous Nd₀.₈Ti₀.₂O₁.₆ and Si(001), with two interfaces", "formula": "Nd32Ti8O80Si88", "method": "A stack is periodic, with two abrupt interfaces on Si(001), and has no native oxide, interlayer, hydrogen or fixed charge. The insulator has just enough extra anions to take the electrons of the faces' cut bonds. The insulator was melted and quenched between the faces by the learned potential PET-MAD, with every mass set to 25 u, under restraints that keep the channel whole, its back bonds free of anions, the anions apart and the film unpolarised. Then r²SCAN relaxed it for up to about eight steps at one k-point, with the channel's inner planes held, and lined up the two sides by the potentials at their atoms. The insulator's edges are medians over 6 cells of the glass alone, which PET-MAD quenched and r²SCAN relaxed. They are from PBE0 with 1/ε∞ of exact exchange, in one snapshot of PET-MAD's zero-point and 300 K vibrations. The channel's edges are HSE06's at r²SCAN's lattice, with the valence edge raised as spin–orbit coupling raises r²SCAN's. The code is our DFT code, but for the channel's lattice and spin–orbit shift and the glass's ε∞, which are VASP's.", "check_against_measurements": {"summary": "This method failed its check, against internal photoemission from one group on 12 channels and photoemission from seven groups on silicon. Between channels, a change in the insulator's conduction edge over the channel's valence edge was 0.68 eV off (root mean square), where 0.5 was allowed and predicting no change gives 0.70. A change of insulator was 0.69 eV off for electrons, against 0.64, and 0.87 for holes, against 0.92. Without silica, both were about twice as far off as predicting no change. Against internal photoemission, the conduction edges of insulators other than silica lay 0.5 eV too low on silicon, on average, and 0.5 eV too high on germanium. Barriers for holes were 0.7 eV too high on average, and Al₂O₃'s and HfO₂'s on silicon 0.9 to 2.3 eV too high. Nine of the alloy channels weren't compared, SiGe among them. The channel's gap, which the barrier for electrons subtracts, is unchecked, as are the density, the permittivity and the bonds.", "properties": {}}, "known_limit": "Where our DFT code holds a lanthanide's 4f shell in the core, it uses pslibrary's PAW files with an added f projector. That projector was set by agreement with VASP, so a repeat in VASP isn't wholly independent.", "caveats": ["The potential feels no long-range field, and it sets where the ions near the interface end up, and so the interface's dipole. Melting eight pairs again in r²SCAN moved their mean barriers by up to 0.7 eV, and the standard errors leave that out.", "A stack has a gap if r²SCAN gives it over 0.3 eV at its one k-point. The others are averaged in, and the mean is unsound if they are the majority.", "The learned potential treated Nd as La. DFT has Nd with its 4f shell in the core, so the edges leave out any 4f levels.", "By our own rule, a cell is partly crystallised if its cations' strongest Bragg peak is over half a perfect crystal's. Glassy ones have 0.15 to 0.4 of it, and some lie between.", "The hybrid's gaps of these glasses can miss those of real films by about 2 eV either way. Silica's is 9.9 eV against a measured 8.9 (Afanas'ev and Stesmans, 2000)."], "this_stack": {"electron_barrier_ev": 1.786, "hole_barrier_ev": 2.258, "r2scan_gap_at_one_k_point_ev": 1.202}, "mean_of_all_stacks": {"electron_barrier_ev": 1.681, "hole_barrier_ev": 2.363, "percent_with_a_gap": 100.0}, "partly_crystallised": false, "strongest_bragg_peak_of_the_cations": 0.353, "mean_atom_of_the_channel_faces": {"bonds_to_insulator_anions": 2.0, "bonds_to_insulator_cations": 0.0, "bonds_along_the_face": 0.0, "share_with_under_four_bonds": 0.0}, "largest_force_left_ev_angstrom": 0.331, "quench_ps": 13.8, "structure_from_learned_potential": {"lattice_angstrom": [[10.88, 0.0, 0.0], [0.0, 10.88, 0.0], [0.0, 0.0, 31.638]], "sites_fractional": [["Si", 0.0308, 0.0429, 0.435], ["Si", 0.2494, 0.2387, 0.4293], ["Si", 0.0274, 0.5063, 0.4258], ["Si", 0.2232, 0.734, 0.4333], ["Si", 0.5332, 0.9969, 0.4308], ["Si", 0.721, 0.2238, 0.434], ["Si", 0.5232, 0.5431, 0.4308], ["Si", 0.7531, 0.7353, 0.4209], ["Si", 0.1418, 0.374, 0.3841], ["Si", 0.3813, 0.111, 0.3906], ["Si", 0.1222, 0.8831, 0.3912], ["Si", 0.374, 0.6378, 0.3888], ["Si", 0.6185, 0.3756, 0.3918], ["Si", 0.8781, 0.1332, 0.3907], ["Si", 0.6384, 0.8771, 0.3818], ["Si", 0.8864, 0.6142, 0.3833], ["Si", 0.0021, 0.2539, 0.3446], ["Si", 0.2515, 0.998, 0.3454], ["Si", 0.0031, 0.7551, 0.3443], ["Si", 0.2585, 0.5065, 0.3434], ["Si", 0.4964, 0.2483, 0.3465], ["Si", 0.7609, 0.0082, 0.3431], ["Si", 0.5015, 0.7547, 0.3433], ["Si", 0.7472, 0.4938, 0.3447], ["Si", 0.125, 0.125, 0.3009], ["Si", 0.375, 0.375, 0.3009], ["Si", 0.125, 0.625, 0.3009], ["Si", 0.375, 0.875, 0.3009], ["Si", 0.625, 0.125, 0.3009], ["Si", 0.875, 0.375, 0.3009], ["Si", 0.625, 0.625, 0.3009], ["Si", 0.875, 0.875, 0.3009], ["Si", 0.0, 0.0, 0.2579], ["Si", 0.25, 0.25, 0.2579], ["Si", 0.0, 0.5, 0.2579], ["Si", 0.25, 0.75, 0.2579], ["Si", 0.5, 0.0, 0.2579], ["Si", 0.75, 0.25, 0.2579], ["Si", 0.5, 0.5, 0.2579], ["Si", 0.75, 0.75, 0.2579], ["Si", 0.125, 0.375, 0.2149], ["Si", 0.375, 0.125, 0.2149], ["Si", 0.125, 0.875, 0.2149], ["Si", 0.375, 0.625, 0.2149], ["Si", 0.625, 0.375, 0.2149], ["Si", 0.875, 0.125, 0.2149], ["Si", 0.625, 0.875, 0.2149], ["Si", 0.875, 0.625, 0.2149], ["Si", 0.0, 0.25, 0.1719], ["Si", 0.25, 0.0, 0.1719], ["Si", 0.0, 0.75, 0.1719], ["Si", 0.25, 0.5, 0.1719], ["Si", 0.5, 0.25, 0.1719], ["Si", 0.75, 0.0, 0.1719], ["Si", 0.5, 0.75, 0.1719], ["Si", 0.75, 0.5, 0.1719], ["Si", 0.125, 0.125, 0.129], ["Si", 0.375, 0.375, 0.129], ["Si", 0.125, 0.625, 0.129], ["Si", 0.375, 0.875, 0.129], ["Si", 0.625, 0.125, 0.129], ["Si", 0.875, 0.375, 0.129], ["Si", 0.625, 0.625, 0.129], ["Si", 0.875, 0.875, 0.129], ["Si", 0.0025, 0.9972, 0.0866], ["Si", 0.2533, 0.2471, 0.0872], ["Si", 0.0023, 0.4971, 0.0849], ["Si", 0.2548, 0.7456, 0.0843], ["Si", 0.5035, 0.9957, 0.085], ["Si", 0.7519, 0.2484, 0.0848], ["Si", 0.502, 0.4991, 0.0854], ["Si", 0.7522, 0.7463, 0.0861], ["Si", 0.1314, 0.3694, 0.0436], ["Si", 0.3771, 0.1229, 0.0438], ["Si", 0.1279, 0.8728, 0.0432], ["Si", 0.3811, 0.6208, 0.0394], ["Si", 0.6278, 0.3752, 0.0418], ["Si", 0.8787, 0.12, 0.043], ["Si", 0.6283, 0.8674, 0.0417], ["Si", 0.8744, 0.6199, 0.0421], ["Si", 0.0256, 0.2251, 0.002], ["Si", 0.2367, 0.0152, 0.0012], ["Si", 0.984, 0.7644, 0.0021], ["Si", 0.2719, 0.4716, 0.9992], ["Si", 0.4845, 0.2643, 0.0013], ["Si", 0.7721, 0.9761, 0.0007], ["Si", 0.5286, 0.7251, 0.9959], ["Si", 0.736, 0.5125, 0.9969], ["O", 0.8047, 0.7898, 0.4654], ["O", 0.0346, 0.0895, 0.6617], ["O", 0.063, 0.7469, 0.7644], ["O", 0.8259, 0.0561, 0.6018], ["O", 0.9741, 0.2788, 0.958], ["O", 0.3805, 0.9587, 0.6296], ["Nd", 0.3016, 0.9224, 0.5601], ["O", 0.1407, 0.6133, 0.8725], ["O", 0.4198, 0.1476, 0.7294], ["O", 0.7177, 0.0279, 0.9566], ["Nd", 0.0163, 0.4999, 0.917], ["O", 0.6311, 0.3592, 0.885], ["Nd", 0.3054, 0.5454, 0.8309], ["O", 0.3697, 0.1293, 0.8828], ["O", 0.68, 0.3687, 0.7732], ["Nd", 0.7889, 0.2271, 0.9201], ["Nd", 0.6415, 0.5775, 0.8952], ["O", 0.3202, 0.304, 0.4686], ["Nd", 0.4239, 0.3312, 0.9022], ["Nd", 0.1578, 0.8743, 0.8206], ["Nd", 0.8623, 0.4781, 0.6874], ["O", 0.8283, 0.4335, 0.5497], ["O", 0.5991, 0.1441, 0.8015], ["O", 0.2408, 0.7712, 0.4829], ["O", 0.5039, 0.2108, 0.6469], ["O", 0.9776, 0.4384, 0.4673], ["O", 0.5122, 0.9034, 0.4696], ["O", 0.326, 0.7057, 0.5659], ["O", 0.4625, 0.346, 0.825], ["Nd", 0.5634, 0.5352, 0.7469], ["O", 0.2643, 0.4694, 0.5928], ["O", 0.1746, 0.3318, 0.5323], ["O", 0.6242, 0.1122, 0.4447], ["O", 0.1299, 0.1193, 0.9865], ["O", 0.4138, 0.6599, 0.6465], ["O", 0.3405, 0.7747, 0.8544], ["Nd", 0.522, 0.8314, 0.8148], ["Nd", 0.5847, 0.0286, 0.6185], ["Nd", 0.505, 0.9974, 0.9241], ["O", 0.9169, 0.1165, 0.76], ["O", 0.9908, 0.3526, 0.7348], ["O", 0.3332, 0.6092, 0.7603], ["Nd", 0.4754, 0.4236, 0.6382], ["O", 0.2942, 0.9668, 0.9573], ["Ti", 0.5148, 0.7249, 0.6049], ["O", 0.2109, 0.5209, 0.9562], ["O", 0.6234, 0.6349, 0.8231], ["O", 0.8573, 0.2472, 0.6733], ["Nd", 0.0077, 0.7945, 0.502], ["Nd", 0.1848, 0.6595, 0.6188], ["O", 0.3411, 0.9232, 0.7786], ["Nd", 0.6133, 0.2144, 0.715], ["Ti", 0.0453, 0.7354, 0.7083], ["Nd", 0.2132, 0.4265, 0.7259], ["O", 0.2004, 0.3201, 0.6555], ["O", 0.3386, 0.08, 0.5134], ["Nd", 0.6157, 0.7636, 0.5089], ["Nd", 0.8442, 0.6859, 0.8055], ["O", 0.913, 0.8062, 0.6819], ["O", 0.5744, 0.5992, 0.5718], ["Nd", 0.2723, 0.5435, 0.5199], ["Ti", 0.9248, 0.1667, 0.6294], ["O", 0.4823, 0.5353, 0.4811], ["Nd", 0.7147, 0.8354, 0.711], ["Ti", 0.9086, 0.5751, 0.5651], ["Ti", 0.6358, 0.2961, 0.8221], ["Ti", 0.9977, 0.1868, 0.7174], ["Nd", 0.3486, 0.1601, 0.7974], ["O", 0.0804, 0.8434, 0.5735], ["O", 0.3782, 0.3665, 0.9843], ["O", 0.0619, 0.5913, 0.5425], ["O", 0.6275, 0.9377, 0.8688], ["O", 0.2135, 0.3674, 0.796], ["O", 0.8792, 0.8712, 0.9873], ["O", 0.7997, 0.2475, 0.8433], ["O", 0.5367, 0.2108, 0.9565], ["O", 0.9339, 0.8598, 0.8341], ["O", 0.7599, 0.2772, 0.4803], ["Nd", 0.917, 0.8492, 0.9059], ["O", 0.6419, 0.639, 0.4387], ["O", 0.6484, 0.7975, 0.6322], ["O", 0.0774, 0.325, 0.8797], ["O", 0.4828, 0.7818, 0.9513], ["O", 0.0331, 0.7143, 0.9568], ["O", 0.9333, 0.6042, 0.6195], ["O", 0.1468, 0.0976, 0.8281], ["O", 0.9158, 0.0687, 0.8938], ["O", 0.728, 0.8625, 0.7833], ["O", 0.5218, 0.8607, 0.5642], ["O", 0.7888, 0.6195, 0.7354], ["Ti", 0.1781, 0.3189, 0.5984], ["O", 0.9883, 0.9997, 0.4817], ["Nd", 0.0245, 0.2753, 0.8123], ["Nd", 0.2953, 0.1244, 0.6716], ["O", 0.1196, 0.6198, 0.4433], ["O", 0.786, 0.458, 0.9525], ["O", 0.8488, 0.6387, 0.8816], ["O", 0.6323, 0.6187, 0.981], ["O", 0.127, 0.1582, 0.4464], ["Nd", 0.895, 0.8491, 0.612], ["Nd", 0.3483, 0.7905, 0.72], ["Nd", 0.2623, 0.7337, 0.9214], ["O", 0.6536, 0.4396, 0.6797], ["O", 0.1587, 0.1778, 0.7321], ["O", 0.8383, 0.7228, 0.5485], ["O", 0.1241, 0.8939, 0.8945], ["O", 0.4185, 0.4167, 0.7057], ["O", 0.4697, 0.3107, 0.5451], ["Nd", 0.6295, 0.4139, 0.5211], ["O", 0.0778, 0.5782, 0.6913], ["O", 0.0064, 0.2747, 0.5925], ["Ti", 0.3273, 0.2341, 0.5264], ["O", 0.6609, 0.0268, 0.6847], ["Nd", 0.7981, 0.03, 0.8221], ["Nd", 0.1371, 0.1117, 0.9027], ["Nd", 0.9668, 0.2835, 0.5132], ["O", 0.4238, 0.5426, 0.8941], ["O", 0.5406, 0.7496, 0.7371], ["O", 0.2737, 0.1873, 0.5873], ["O", 0.1686, 0.8036, 0.6774]]}, "structure_after_r2scan": {"lattice_angstrom": [[10.88, 0.0, 0.0], [0.0, 10.88, 0.0], [0.0, 0.0, 31.638]], "sites_fractional": [["Si", 0.0255, 0.0457, 0.4353], ["Si", 0.2455, 0.2411, 0.4306], ["Si", 0.0285, 0.5106, 0.4252], ["Si", 0.2205, 0.7398, 0.4336], ["Si", 0.5353, 0.9967, 0.4334], ["Si", 0.7159, 0.231, 0.4351], ["Si", 0.521, 0.5465, 0.432], ["Si", 0.7528, 0.7314, 0.4239], ["Si", 0.1416, 0.3754, 0.3842], ["Si", 0.3812, 0.1121, 0.3929], ["Si", 0.1184, 0.8857, 0.3908], ["Si", 0.3745, 0.6429, 0.3894], ["Si", 0.616, 0.3801, 0.3919], ["Si", 0.8743, 0.138, 0.3916], ["Si", 0.6391, 0.8754, 0.3842], ["Si", 0.8843, 0.6155, 0.3835], ["Si", 0.0018, 0.2543, 0.3447], ["Si", 0.2524, 0.9999, 0.3459], ["Si", 0.0018, 0.7553, 0.3442], ["Si", 0.2593, 0.508, 0.3436], ["Si", 0.4959, 0.2482, 0.3469], ["Si", 0.7598, 0.0074, 0.3441], ["Si", 0.5033, 0.7564, 0.3436], ["Si", 0.7467, 0.4941, 0.3445], ["Si", 0.125, 0.125, 0.3009], ["Si", 0.375, 0.375, 0.3009], ["Si", 0.125, 0.625, 0.3009], ["Si", 0.375, 0.875, 0.3009], ["Si", 0.625, 0.125, 0.3009], ["Si", 0.875, 0.375, 0.3009], ["Si", 0.625, 0.625, 0.3009], ["Si", 0.875, 0.875, 0.3009], ["Si", 0.0, 0.0, 0.2579], ["Si", 0.25, 0.25, 0.2579], ["Si", 0.0, 0.5, 0.2579], ["Si", 0.25, 0.75, 0.2579], ["Si", 0.5, 0.0, 0.2579], ["Si", 0.75, 0.25, 0.2579], ["Si", 0.5, 0.5, 0.2579], ["Si", 0.75, 0.75, 0.2579], ["Si", 0.125, 0.375, 0.2149], ["Si", 0.375, 0.125, 0.2149], ["Si", 0.125, 0.875, 0.2149], ["Si", 0.375, 0.625, 0.2149], ["Si", 0.625, 0.375, 0.2149], ["Si", 0.875, 0.125, 0.2149], ["Si", 0.625, 0.875, 0.2149], ["Si", 0.875, 0.625, 0.2149], ["Si", 0.0, 0.25, 0.1719], ["Si", 0.25, 0.0, 0.1719], ["Si", 0.0, 0.75, 0.1719], ["Si", 0.25, 0.5, 0.1719], ["Si", 0.5, 0.25, 0.1719], ["Si", 0.75, 0.0, 0.1719], ["Si", 0.5, 0.75, 0.1719], ["Si", 0.75, 0.5, 0.1719], ["Si", 0.125, 0.125, 0.129], ["Si", 0.375, 0.375, 0.129], ["Si", 0.125, 0.625, 0.129], ["Si", 0.375, 0.875, 0.129], ["Si", 0.625, 0.125, 0.129], ["Si", 0.875, 0.375, 0.129], ["Si", 0.625, 0.625, 0.129], ["Si", 0.875, 0.875, 0.129], ["Si", 0.0007, 0.9974, 0.086], ["Si", 0.2516, 0.248, 0.0878], ["Si", 0.0002, 0.4988, 0.0848], ["Si", 0.2522, 0.7472, 0.0836], ["Si", 0.5025, 0.996, 0.0845], ["Si", 0.7504, 0.2487, 0.0841], ["Si", 0.5007, 0.4994, 0.0847], ["Si", 0.7497, 0.7482, 0.0853], ["Si", 0.1285, 0.3687, 0.0443], ["Si", 0.3723, 0.1227, 0.0442], ["Si", 0.1237, 0.8728, 0.0413], ["Si", 0.376, 0.6198, 0.0386], ["Si", 0.6239, 0.3737, 0.0401], ["Si", 0.8752, 0.1183, 0.0419], ["Si", 0.6254, 0.869, 0.0397], ["Si", 0.8709, 0.6207, 0.041], ["Si", 0.0218, 0.2272, 0.0022], ["Si", 0.2317, 0.0191, 0.0001], ["Si", 0.9782, 0.7645, 0.9996], ["Si", 0.2658, 0.4686, 0.9985], ["Si", 0.476, 0.2625, 0.0006], ["Si", 0.7689, 0.9775, 0.9971], ["Si", 0.5208, 0.7255, 0.9944], ["Si", 0.7305, 0.5144, 0.9955], ["O", 0.8151, 0.7854, 0.4668], ["O", 0.0078, 0.0622, 0.6545], ["O", 0.0912, 0.7573, 0.7562], ["O", 0.8014, 0.0395, 0.604], ["O", 0.9649, 0.2912, 0.9611], ["O", 0.3548, 0.9507, 0.6255], ["Nd", 0.3091, 0.9139, 0.5538], ["O", 0.1345, 0.5823, 0.8718], ["O", 0.3859, 0.1337, 0.7272], ["O", 0.7123, 0.0295, 0.9533], ["Nd", 0.9993, 0.496, 0.9182], ["O", 0.6314, 0.3519, 0.8815], ["Nd", 0.2954, 0.5217, 0.8286], ["O", 0.3553, 0.1248, 0.8834], ["O", 0.6519, 0.3618, 0.7667], ["Nd", 0.8143, 0.228, 0.9095], ["Nd", 0.6307, 0.5644, 0.8961], ["O", 0.3071, 0.311, 0.4711], ["Nd", 0.4314, 0.3191, 0.9009], ["Nd", 0.1445, 0.8629, 0.8189], ["Nd", 0.8311, 0.4508, 0.6998], ["O", 0.8238, 0.4558, 0.5492], ["O", 0.5759, 0.1367, 0.7953], ["O", 0.2326, 0.7845, 0.4828], ["O", 0.4814, 0.1933, 0.645], ["O", 0.9737, 0.4456, 0.4663], ["O", 0.5219, 0.9066, 0.4737], ["O", 0.3356, 0.6963, 0.5615], ["O", 0.4465, 0.3344, 0.825], ["Nd", 0.5287, 0.5229, 0.7387], ["O", 0.2424, 0.4646, 0.5922], ["O", 0.1574, 0.3314, 0.5322], ["O", 0.6235, 0.1158, 0.4452], ["O", 0.1249, 0.1227, 0.9839], ["O", 0.3971, 0.6318, 0.6412], ["O", 0.3202, 0.7446, 0.8475], ["Nd", 0.5002, 0.8206, 0.8128], ["Nd", 0.5686, 0.0044, 0.6228], ["Nd", 0.5012, 0.9955, 0.9247], ["O", 0.9072, 0.0883, 0.7625], ["O", 0.9613, 0.3261, 0.7412], ["O", 0.3083, 0.5794, 0.7577], ["Nd", 0.4452, 0.4047, 0.636], ["O", 0.2897, 0.9748, 0.9556], ["Ti", 0.4979, 0.7109, 0.6018], ["O", 0.1958, 0.5165, 0.9568], ["O", 0.6031, 0.6325, 0.8275], ["O", 0.8407, 0.2331, 0.675], ["Nd", 0.0123, 0.8041, 0.5039], ["Nd", 0.1865, 0.6612, 0.6117], ["O", 0.3227, 0.913, 0.7794], ["Nd", 0.5742, 0.2019, 0.7134], ["Ti", 0.0225, 0.7168, 0.7064], ["Nd", 0.1845, 0.4029, 0.7257], ["O", 0.1721, 0.3127, 0.6545], ["O", 0.3472, 0.0887, 0.5149], ["Nd", 0.6383, 0.7761, 0.5143], ["Nd", 0.8023, 0.6792, 0.8069], ["O", 0.8889, 0.8019, 0.6862], ["O", 0.5847, 0.6077, 0.5651], ["Nd", 0.2636, 0.5303, 0.5178], ["Ti", 0.899, 0.1569, 0.6277], ["O", 0.4689, 0.5256, 0.4802], ["Nd", 0.6838, 0.8169, 0.7094], ["Ti", 0.9089, 0.5962, 0.5664], ["Ti", 0.6203, 0.2853, 0.8165], ["Ti", 0.9701, 0.1653, 0.7179], ["Nd", 0.3338, 0.1503, 0.7968], ["O", 0.0996, 0.8507, 0.572], ["O", 0.3718, 0.3651, 0.9822], ["O", 0.0597, 0.6028, 0.5408], ["O", 0.6018, 0.9385, 0.865], ["O", 0.1966, 0.3413, 0.7961], ["O", 0.8752, 0.8713, 0.9829], ["O", 0.7822, 0.2281, 0.8341], ["O", 0.5223, 0.201, 0.9564], ["O", 0.919, 0.8447, 0.8302], ["O", 0.7483, 0.2875, 0.482], ["Nd", 0.9167, 0.8367, 0.9022], ["O", 0.6409, 0.6393, 0.4454], ["O", 0.6055, 0.7862, 0.6385], ["O", 0.0032, 0.3131, 0.8797], ["O", 0.4715, 0.7806, 0.9496], ["O", 0.0251, 0.7082, 0.9547], ["O", 0.9553, 0.627, 0.6193], ["O", 0.1432, 0.0808, 0.8283], ["O", 0.9105, 0.0516, 0.8882], ["O", 0.7002, 0.8503, 0.7819], ["O", 0.5212, 0.8608, 0.5655], ["O", 0.7565, 0.607, 0.7383], ["Ti", 0.1529, 0.3166, 0.5973], ["O", 0.9838, 0.0033, 0.4821], ["Nd", 0.0097, 0.2432, 0.8121], ["Nd", 0.2769, 0.1178, 0.6658], ["O", 0.1248, 0.6196, 0.4443], ["O", 0.7795, 0.4642, 0.9503], ["O", 0.8337, 0.635, 0.8816], ["O", 0.6248, 0.6193, 0.9793], ["O", 0.1249, 0.1578, 0.4461], ["Nd", 0.9322, 0.8643, 0.6183], ["Nd", 0.306, 0.7722, 0.7251], ["Nd", 0.2592, 0.7031, 0.9159], ["O", 0.6246, 0.4306, 0.677], ["O", 0.1326, 0.1628, 0.7256], ["O", 0.8455, 0.7508, 0.5528], ["O", 0.123, 0.8757, 0.8932], ["O", 0.389, 0.3923, 0.7033], ["O", 0.4488, 0.3366, 0.5486], ["Nd", 0.6174, 0.4272, 0.5225], ["O", 0.0322, 0.5502, 0.7019], ["O", 0.9811, 0.2632, 0.5899], ["Ti", 0.3178, 0.2386, 0.5291], ["O", 0.6378, 0.0133, 0.6897], ["Nd", 0.7754, 0.0121, 0.8201], ["Nd", 0.1458, 0.0823, 0.9018], ["Nd", 0.9482, 0.3034, 0.5147], ["O", 0.4093, 0.5295, 0.8948], ["O", 0.5053, 0.7362, 0.7377], ["O", 0.2591, 0.1918, 0.5876], ["O", 0.1425, 0.776, 0.6716]]}, "definitions": "The barrier for holes is the channel's valence edge less the insulator's, and that for electrons is the insulator's conduction edge less the channel's. By our own rule, the glass's valence edge passes over one filled level for every 20 anions, which in oxides usually puts it 0.2 to 0.7 eV under the highest, and with nitrogen can put it further. Its conduction edge passes over up to as many empty levels that are spread over fewer than ten atoms.", "run_times": ["r²SCAN and HSE06 on the channel's crystal in our DFT code (8 atoms): 26 s on 16 vCPUs (Intel Xeon).", "melt, quench and vibrations of the glass with PET-MAD, 6 runs (91 atoms): 1,977 to 2,054 s each on 4 vCPUs (AMD EPYC).", "r²SCAN relaxation of the glass in our DFT code, 6 runs (91 atoms): 174 to 1,170 s each on 16 vCPUs (AMD EPYC, Intel Xeon).", "levels of the glass in our DFT code, once with HSE06 and twice with dielectric-dependent PBE0, 6 runs (91 atoms): 289 to 610 s each on 16 vCPUs (AMD EPYC, Intel Xeon).", "melt and quench of the insulator on the channel with PET-MAD, 10 runs (208 atoms): 510 to 1,373 s each on 16 vCPUs (AMD EPYC, Intel Xeon).", "r²SCAN relaxation of the stack in our DFT code, 10 runs (208 atoms): 212 to 313 s each on 16 vCPUs (AMD EPYC, Intel Xeon)."]}